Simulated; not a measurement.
{"formula": "CdCoPuO6", "space_group": "P-31c", "property": "relaxed structure and formation energy", "method": {"name": "r²SCAN+U (U = 2.3 eV on Co)", "program": "dft", "known_error": "On oxides and halides with a U in our tests, it missed measured formation enthalpies by 0.03 eV per atom and volumes by 1% on average."}, "notes": ["A learned potential took the relaxation's first steps, and DFT finished it. No distortion of lower symmetry was looked for, except any that an order of spins or orbitals brings, so the crystal may be unstable against one.", "The values with spin–orbit coupling rest on a further run, with no atom moved and the spins started along c. All the others leave it out. With Pa to Cm we haven't tested the coupling's effect on the formation energy against measurement, and it can differ much between functionals and between programs.", "The hull is built from a list of measured and predicted phases of these elements, in the same method. Most of those were relaxed by a learned potential and then loosely by DFT, which in a few left the potential's cell as it was.", "The energies of the metals with a U, and of O₂, F₂ and Cl₂, each have a shift that is fitted to measured formation enthalpies.", "The density takes Pu's mass number as 244.", "Our list of phases has no other structure of this formula, so none was compared.", "A partly filled 5f shell has several states in r²SCAN, and a calculation can end in one that is up to 0.1 eV per atom above the lowest, with another gap and another ranking of the magnetic orders.", "The moments on plutonium are the spins alone, without the orbital moment, which opposes the spin and is usually as large or larger. The real moments on plutonium, and their order, may be quite different, or they may vanish.", "Plutonium has no stable isotope, so this crystal is radioactive.", "With spin–orbit coupling a gap in r²SCAN+U is usually too narrow, so it needn't be nearer the real one than the gap without.", "r²SCAN+U can choose the wrong magnetic order, or give one to a crystal that really has none."], "caution": "Some of these results are doubtful; see the notes after them.", "values": {"formation_energy_eV_per_atom": -1.829, "energy_above_hull_meV_per_atom": 53, "band_gap_eV": 1.26, "gap_is_direct": true, "least_direct_gap_eV": 1.26, "density_g_per_cm3": 7.7, "volume_Å3_per_atom": 12.25, "magnetic_order": "antiferromagnetic", "kind_of_order_is_decided_in_this_method": false, "net_moment_μB_per_formula_unit": 0.0, "formation_energy_with_spin_orbit_eV_per_atom": -1.901, "band_gap_with_spin_orbit_eV": 0.88, "dimensions_of_bonding": 3, "is_polar": false, "nearest_neighbours_Å": {"Co–O": 1.91, "Pu–O": 2.0, "Cd–O": 2.29}, "neighbours": {"Cd": "6 O at 2.29 Å [CdO₆ octahedron]", "Co": "6 O at 1.91 Å [CoO₆ octahedron, angles 85 to 92°]", "Pu": "6 O at 2.00 Å [PuO₆ octahedron, angles 80 to 94°]", "O": "1 Co at 1.91 Å, 1 Pu at 2.00 Å and 1 Cd at 2.29 Å"}, "shortest_distances_of_other_pairs_Å": {"Co–Pu": 2.94, "Cd–Co": 3.83, "Cd–Pu": 3.83}, "lowest_mixture_of_other_formulas": [{"formula": "CdPuO4", "space_group": "Cmmm", "share_of_atoms": 0.667, "formation_energy_eV_per_atom": -2.314, "structure_is_by_analogy": true}, {"formula": "Co3O4", "space_group": "Fd-3m", "share_of_atoms": 0.259, "formation_energy_eV_per_atom": -1.309, "structure_is_from": "the Materials Project"}, {"formula": "O2", "share_of_atoms": 0.074}], "energy_above_that_mixture_meV_per_atom": 53}, "structure": {"cell": {"a": 5.093, "c": 9.812}, "sites": [["Cd", "2b", 0, 0, 0], ["Co", "2c", "1/3", "2/3", 0.25], ["Pu", "2d", "2/3", "1/3", 0.25], ["O", "12i", 0.0141, 0.365, 0.141]], "relaxed_in": "r²SCAN+U (U = 2.3 eV on Co)", "before_relaxation": {"source": "a calculated one from the Alexandria database", "space_group": "P-31c", "cell": {"a": 5.134, "c": 10.026}, "sites": [["Cd", "2b", 0, 0, 0], ["Co", "2c", "1/3", "2/3", 0.25], ["Pu", "2d", "2/3", "1/3", 0.25], ["O", "12i", 0.0137, 0.3655, 0.1417]]}}, "notes_on_the_results": {"notes": ["The lowest orders that were compared lie within 1 meV per magnetic atom of each other, so in this method the crystal would order only below about 10 K, if at all, unless other pairs of spins couple more strongly.", "Through its 6 O, Cd shares corners with 6 Co and 6 Pu. Through its 6 O, Co shares edges with 3 Pu, and corners with 6 Cd. Through its 6 O, Pu shares edges with 3 Co, and corners with 6 Cd.", "The formation energy is relative to hcp Cd, Co's fitted energy, distorted δ-Pu (not its usual form, antiferromagnetic in r²SCAN, unlike the real metal) and O₂'s fitted energy.", "The magnetic order is undecided, since the lowest states are too close to rank with confidence.", "The gap depends on the order: in r²SCAN+U and on the same k-points, another state, with a net moment of 1.0 μB per formula unit, has a gap that is 0.06 eV narrower.", "Occupations of the d shells' natural orbitals, out of 1 for each spin, with U = 2.3 eV on Co: Co, 0.99 × 2, 0.98, 0.34 × 2 in both spins.", "The band gap is direct, at Γ. r²SCAN puts the filled 5f levels of plutonium too high and the empty ones too low, so the real gap may be much wider than r²SCAN's, as it was by 1.5 to 2 eV in our tests of three dioxides."]}, "run_times": {"relaxation_and_ground_state": ["The learned potential PET-OMat, first guess at the structure, which DFT may not use (18 atoms): 10 s on 4 vCPUs (AMD EPYC).", "r²SCAN+U single point, 12 runs (18 atoms): from 20 s (48 k-points, light settings) to 11 min (48 k-points, spin-polarised) on 4 vCPUs (Intel Xeon), summing to 40 min.", "r²SCAN+U single point, 24 runs (spin-polarised): from 12 s (18 atoms, 150 k-points, light settings) to 6.3 min (36 atoms, 96 k-points, light settings) on 16 vCPUs, summing to 31 min.", "r²SCAN+U search for the lowest filling of the orbitals, 2 runs (18 atoms, 12 k-points, spin-polarised, light settings): 7.0 to 8.0 min each on 4 vCPUs (Intel Xeon).", "r²SCAN+U relaxation (18 atoms, 48 k-points, spin-polarised, 5 steps): 56 s on 16 vCPUs (Intel Xeon).", "r²SCAN+U single point with band energies, 3 runs (18 atoms, 256 k-points, spin-polarised): from 54 s (bands at 3 k-points) to 65 s (bands at 51 k-points) on 16 vCPUs (Intel Xeon), summing to 2.9 min.", "r²SCAN+U single point with band energies (18 atoms, 32 k-points, bands at 9 k-points, spin-polarised): 68 s on 4 vCPUs (Intel Xeon).", "r²SCAN+U+SOC single point with band energies, 2 runs (18 atoms, 32 k-points): 77 s (bands at 9 k-points) and 5.8 min (with a search for the band edges over many further k-points) on 16 vCPUs (Intel Xeon).", "Together these used 15 vCPU-hours."]}}